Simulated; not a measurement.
{"formula": "K2FeIrO6", "space_group": "Fm-3m", "property": "band gap", "method": {"name": "HSE06, without phonons or spin–orbit coupling", "program": "dft", "known_error": "In our tests HSE06 left no gap in two magnets that are measured to have one of about 1 eV or more."}, "notes": ["The calculation keeps the crystal's symmetry, so it could miss a gap that needs orbitals or charges to order, or atoms to pair.", "Spin–orbit coupling, which is left out, can open a gap in a partly filled 4d or 5d shell.", "An atomic sphere holds only a third to three quarters of a 4d or 5d ion's spin.", "The remaining notes are on the crystal's structure and ground state.", "The magnetic orders were compared without spin–orbit coupling, which is strong on Ir, and can change which is lowest.", "r²SCAN+U can choose the wrong magnetic order, or give one to a crystal that really has none."], "caution": "The crystal's structure or ground state is in some doubt; see the notes after the results.", "structure": {"cell": {"a": 7.833}, "sites": [["K", "8c", 0.25, 0.25, 0.25], ["Fe", "4a", 0, 0, 0], ["Ir", "4b", 0.5, 0.5, 0.5], ["O", "24e", 0.2576, 0, 0]], "relaxed_in": "r²SCAN+U (U = 2.5 eV on Fe)", "starting_structure": "a calculated one from the Open Quantum Materials Database"}, "values": {"band_gap_eV": 0.0, "sizes_of_the_largest_moments_within_atomic_spheres_μB": {"Fe": 3.97, "Ir": 0.72, "O": 0.24}}, "ground_state": {"method": "r²SCAN+U", "program": "dft", "energy_above_hull_meV_per_atom": 40, "band_gap_eV": 0.0, "band_gap_with_spin_orbit_eV": 0.0, "magnetic_order": "antiferromagnetic"}, "notes_on_the_results": {"notes": ["The remaining notes are on the crystal's structure and ground state.", "In its magnetic order, a distortion shifts atoms by up to 0.07 Å, which is averaged out in the structure that is given.", "The crystal comes out as a metal with its U, which suits insulators: a U favours moments, and an order of charges or orbitals that would open a gap can be missed."]}, "run_times": {"this_property": ["HSE06 single point with band energies, 2 runs (20 atoms, 64 k-points, bands at 5 k-points, spin-polarised): 2.9 to 3.0 min each on 16 vCPUs (Intel Xeon).", "PBEsol+U single point, 4 runs (20 atoms, 16 k-points, spin-polarised): 11 to 16 s each on 4 vCPUs (Intel Xeon), summing to 51 s.", "PBEsol+U search for the lowest filling of the orbitals (20 atoms, 16 k-points, spin-polarised, light settings): 1.7 min on 4 vCPUs (Intel Xeon).", "Together these used 1.7 vCPU-hours."]}}